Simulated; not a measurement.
{"formula": "Rh4SnAs3", "space_group": "Imm2", "property": "plasma frequency and Fermi velocity", "method": {"name": "r²SCAN", "program": "The DFT code and BoltzTraP2 26.3.1", "known_error": "In our tests on 28 metals, its plasma frequencies missed the measured ones by 13% in the median and were mostly too high, most of all in the magnets Fe and FeSn, at 1.7 and 2.6 times the measured."}, "notes": ["BoltzTraP2 interpolated the bands from 249 irreducible k-points. The sums over the Fermi surface are at 300 K, without spin–orbit coupling. The plasma frequency is Drude's, unscreened. All electrons are taken to have one mean free path λ, which isn't calculated. Correlations that make electrons heavier are left out."], "caution": "The crystal's structure or ground state is in some doubt; see the notes after the results.", "values": {"plasma_frequency_eV": 3.14, "rms_fermi_velocity_1e5_m_per_s": 4.13, "resistivity_times_mean_free_path_1e-16_ohm_m2": 23.2, "lowest_plasma_frequency_eV": 2.88, "highest_plasma_frequency_eV": 3.5, "resistivity_times_mean_free_path_along_best_axis_1e-16_ohm_m2": 19.0, "resistivity_times_mean_free_path_along_worst_axis_1e-16_ohm_m2": 27.8}, "structure": {"cell": {"a": 3.606, "b": 11.833, "c": 6.176}, "sites": [["Rh", "4d", 0, 0.1273, 0], ["Rh", "4d", 0, 0.3587, 0.0998], ["Sn", "2a", 0, 0, 0.39], ["As", "2b", 0, 0.5, 0.3734], ["As", "4d", 0, 0.2817, 0.7237]], "relaxed_in": "r²SCAN", "starting_structure": "a calculated one, made by putting other elements into a structure from the Materials Project or the Crystallography Open Database and relaxing it with the learned potential PET-OMat"}, "ground_state": {"method": "r²SCAN", "program": "dft", "energy_above_hull_meV_per_atom": 49, "magnetic_order": "none"}, "notes_on_the_results": {"notes": ["The plasma frequency is 3.50 eV along a, 3.00 along b and 2.88 along c, with a root mean square of 3.14. On their own k-mesh, these sums have 0.36 states per eV and atom at the Fermi level.", "The resistivity times λ is 19.0 × 10⁻¹⁶ Ω m² along a, 24.6 along c and 27.8 along b, with a harmonic mean of 23.2.", "The remaining notes are on the crystal's structure and ground state.", "Another structure of this formula, one from OQMD in space group Pm, lies 17 meV per atom below the crystal."]}, "run_times": {"this_property": ["r²SCAN single point with band energies (8 atoms, 432 k-points, bands at 112 k-points): 51 s on 4 vCPUs (Intel Xeon).", "r²SCAN single point with band energies, 2 runs (8 atoms, 432 k-points): 16 s (bands at 249 k-points) and 18 s (bands at 320 k-points) on 16 vCPUs.", "BoltzTraP2, band interpolation and Boltzmann transport, 2 runs (8 atoms, 4 bands): 5 s (112 irreducible k-points) and 6 s (249 irreducible k-points) on 4 vCPUs (AMD EPYC).", "Together these used 13 vCPU-minutes."]}}